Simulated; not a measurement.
{"formula": "TlAc(SeO4)2", "space_group": "C2/m", "property": "point defect", "of": {"defect": "Ac vacancy"}, "method": {"name": "r²SCAN supercell at one k-point, searched from several starting structures in PBEsol, corrected for its size, and set against HSE06's band edges", "program": "VASP 6.6.1, with our DFT code for the band edges and the permittivity, and pydefect 0.10.1 for the correction", "known_error": "This sort of defect wasn't checked systematically, but donors' levels deeper than 0.1 eV were 0.4 eV from measured ones on average, and anion vacancies' 0.6 eV; formation energies were 0.5 eV off for Schottky and Frenkel pairs, nearly all in halides, and a like calculation of neutral oxygen vacancies was 0.8 eV off."}, "notes": ["The band edges are HSE06's, by our DFT code, 5.3 eV apart. Aligned by the mean electrostatic potential, HSE06's valence-band top lies 0.44 eV below r²SCAN's, and its conduction-band bottom 0.42 eV above r²SCAN's, whose gap is 4.46 eV with the supercell's settings. These values leave out spin–orbit coupling, which narrows the ground state's gap by 0.05 eV. Unless it is said below, a deep level stays put while those edges move, so its depth changes by that edge's shift.", "The remaining notes are on the crystal's structure and ground state.", "The gap in r²SCAN is typically 20 to 30% too narrow, by our tests."], "caution": "Some of these results are doubtful; see the notes after them.", "values": {"stable_charges": null, "transition_levels": null, "formation_energy_with_fermi_level_at_valence_band_top_eV": null, "formation_energy_with_fermi_level_in_mid_gap_eV": null}, "structure": {"cell": {"a": 8.369, "b": 5.805, "c": 9.059, "beta": 93.14}, "sites": [["Tl", "2a", 0, 0, 0], ["Ac", "2c", 0, 0, 0.5], ["Se", "4i", 0.4088, 0, 0.7333], ["O", "4i", 0.296, 0, 0.5748], ["O", "4i", 0.314, 0, 0.8837], ["O", "8j", -0.0206, 0.2664, 0.2775]], "relaxed_in": "r²SCAN", "starting_structure": "a calculated one from the Alexandria database"}, "ground_state": {"method": "r²SCAN", "program": "our DFT code", "energy_above_hull_meV_per_atom": 35, "magnetic_order": "none"}, "notes_on_the_results": {"notes": ["By its imaginary polar vibration the perfect crystal would distort at 0 K, and these numbers are for the undistorted form.", "Charges from +1 to −3 were calculated, in a supercell of 48 atoms whose images lie 10.2 Å apart. There, at one mean-value k-point, away from Γ, VASP relaxed ten defect structures with PBEsol, and then, with r²SCAN, the best at each charge that the defect held. A relaxation stops, often at its first step in the second functional, once it is predicted to gain under 4 meV more in the first or 8 meV in the second, and that gain is counted. One that runs out of steps may have up to 50 meV left. The size correction (after Kumagai and Oba) uses a static permittivity taken as 8 to 44 by axis. In our DFT code's perturbation theory with r²SCAN a polar vibration is imaginary, at 89i cm⁻¹, so the crystal has no static permittivity of its own, and that vibration is taken as real and very soft.", "The defect's levels aren't settled, since at a charge of −1 and −3 the whole cell rearranged. Started from the same rearrangement, the perfect supercell falls by 1.10 eV in PBEsol, so at the search's rough settings the crystal itself isn't stable.", "These further numbers aren't settled. States at a charge of −1 and −3 aren't counted, since the whole cell rearranged. If they are counted, then by r²SCAN's own states, at −1 and −3, (−1/−3) lies 2.06 eV above the valence-band top. A rearranged cell's energy may include the 1.10 eV that the perfect supercell gains too. The formation energy in mid-gap is then −0.85 eV, under the conditions of growth that favour the defect most.", "The remaining notes are on the crystal's structure and ground state.", "The crystal's relaxation moved far from the starting structure."]}, "run_times": {"this_property": ["Our DFT code, r²SCAN single point, 2 runs (12 atoms): 14 s (48 k-points) and 30 s (192 k-points) on 4 vCPUs (Intel Xeon).", "Our DFT code, HSE06 single point with band energies, 2 runs (12 atoms, 30 k-points): 70 s (bands at 3 k-points) and 2.2 min (bands at 1 k-point) on 16 vCPUs.", "Our DFT code, r²SCAN single point with band energies (12 atoms, 108 k-points, bands at 4 k-points): 61 s on 4 vCPUs (Intel Xeon).", "Our DFT code, r²SCAN DFPT Γ-point phonons, permittivity and Born charges with their ground state (12 atoms, 48 k-points, 4×4×4 k-mesh for the field's response in a reduced basis, 640-point k-mesh for the sum of the electric susceptibility): 4.6 min on 16 vCPUs (Intel Xeon).", "pydefect, finite-size charge corrections, 14 runs: 1 to 2 s each on 4 vCPUs (AMD EPYC), summing to 22 s.", "Its runs, timed or not, include those on the perfect crystal, and any on an element, but not those behind its hull of competing phases."]}}